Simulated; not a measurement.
{"series": "Guests making the same hops into vacancies of amorphous TiB₂, in which only the guest changes", "guest": "K", "host": "amorphous TiB₂", "what": "One K atom on a site of Ti, hopping into a vacancy of that site's element beside it. A real glass needn't diffuse by vacancies, which can close up, above all when it's warm.", "method": "Plane-wave PAW DFT in our DFT code, in neutral cells at the host's own lattice, with a Gaussian smearing of 0.1 eV and no vibrational terms. r²SCAN relaxed the atoms to about 0.025 eV/Å, and ran climbing-image elastic bands to 0.06, at the one k-point (¼, ¼, ¼) and without the program's default test that a top has only one unstable direction. Its energies are single points with a search for lower electronic states, on a shifted 2×2×2 mesh, with a smooth cutoff centred on 510 eV, and are extrapolated to no smearing. PBEsol and RPBE have the same structures, scaled to the host's volume in that functional, with no relaxation or search of their own, so a very low barrier can come out negative. They start from r²SCAN's state, or for a foreign guest from V to Ni afresh, with a moment on it.", "search": "The learned potential PET-MAD-S 1.6 tried 24 random vacancies, each with up to three of its nearest like atoms. 24 stayed open at both ends of a hop with a barrier, and each took its easiest such hop. r²SCAN ran 12 of them for the host's own atom, and these are among those that it confirmed. So they aren't a fair sample of all its sites, and probably favour that atom over a guest. A guest starts from that atom's band. The potential also relaxed three bowed paths for it, and r²SCAN ran the lowest that went another way, if that was about as low. Other neighbours' hops, and the vacancy's way back round the guest, weren't tried.", "definitions": "The substitution energy is that of exchanging a host atom for the guest, with both elements as reservoirs. It and the binding count from any lower state to which the host relaxed once its atom was put back (host_settled_by_eV). A vacancy's formation energy is against its own element too. The binding is positive where the guest makes the vacancy cheaper to form. The barrier is the path's top over its start. The activation over the host's own atom is the guest's barrier, less that atom's on the same hop and less the binding. An element's reference is its crystal, relaxed in each functional: body-centred cubic K; hexagonal close-packed Ti. A rate is (kT/h) exp(−barrier/kT), with that prefactor assumed, for a guest that is already at the start. It ignores the hop back, and so is no rate of diffusion. Neighbours lie within 0.45 Å of the sum of the two covalent radii. Charges and volumes are Bader's, and are null where the program warned of unstable basins at or beside the guest, and for Be, whose charges proved erratic. Moments are Hirshfeld's, and in a host that is otherwise no magnet a small one on the cell alone may be an artefact. atoms_near lists those within 3.6 Å of the guest, by their x, y and z from it in Å. band is at the one k-point, and gives each image's distance of the guest from its start in Å, and its energy in eV. Of the other bands, an unfinished one was usually stopped as too high, so its top is no saddle, and one to no well ends under 0.05 eV below its top. band's_warnings are the program's own codes. estimated_change_at_a_relaxed_volume_eV comes from the pressures and the bulk modulus, and isn't included in any value.", "lab_check": "This sort of host hasn't been checked. In metallic glasses, changes between guests in the main method's mean activation over the host's own atom missed those in measured activation energies of diffusion by 105% of their size.", "known_errors": "Sites differ, and one guest's barriers in one host scatter by a median 60% of their mean. A missed path leaves a barrier too high. Twice as many bowed paths from another seed moved 48 barriers by a mean of 0.000 eV (0.0% of their mean size). Going from the one k-point to the mesh moved 1309 barriers of voids and vacancies by a mean of 0.05 eV (5% of their mean size), and a 3×3×3 mesh then moved 16 voids' barriers by a mean of 0.02 eV (1% of their mean size). VASP's r²SCAN, on the same structures, differed from 23 barriers by a mean of 0.005 eV (0.5% of their mean size). The test of a top's order left 13 voids' barriers unchanged, 12 of them in metallic glasses. Three more, in trial cells of nitrides, gave no comparison, as the repeat found a lower start. No larger cell was tried.", "the_host": {"cells": "3 periodic cells with no surface, chosen from four or five for a low energy and no strong Bragg peak, though so small a cell can be partly ordered or demixed. Learned potentials quenched them from the melt (NEP89, under 1 GPa, at about 100 and 500 K/ps). The learned PET-MAD-S 1.6 annealed each briefly and kept whichever of 450 or more local disturbances, swaps of unlike atoms among them, lowered it, and r²SCAN relaxed it to about zero stress. Such a glass can still settle further, and a deposited film can be more porous, less pure or crystalline.", "atoms_in_a_cell": {"B": 80, "Ti": 40}, "in_r²SCAN_without_spin": {"density_g_cm3": 4.17, "one_cell's_rough_bulk_modulus_GPa": 210, "states_at_the_Fermi_level_per_eV_and_atom": 0.28, "mean_Bader_charges_e": {"B": -0.72, "Ti": 1.43}}}, "over_the_hops": {"on_Ti_sites": {"substitution_energy_eV": {"count": 4, "mean": {"r²SCAN": 6.33, "PBEsol": 6.39, "RPBE": 6.45}, "r²SCAN's_range": [4.96, 7.69], "r²SCAN's_standard_error": 0.56, "methods'_agreement_beyond_0.05_eV": {"on_each_member's_sign": {"agree": 4, "disagree": 0}, "on_each_pair's_order": {"agree": 5, "disagree": 1}}}, "binding_to_the_vacancy_eV": {"count": 4, "mean": {"r²SCAN": 0.64, "PBEsol": 0.62, "RPBE": 0.63}, "r²SCAN's_range": [-0.02, 1.33], "r²SCAN's_standard_error": 0.31, "methods'_agreement_beyond_0.05_eV": {"on_each_member's_sign": {"agree": 3, "disagree": 0, "too_close_to_tell": 1}, "on_each_pair's_order": {"agree": 6, "disagree": 0}}}, "barrier_eV": {"count": 4, "mean": {"r²SCAN": 0.71, "PBEsol": 0.63, "RPBE": 0.64}, "r²SCAN's_range": [0.17, 1.15], "r²SCAN's_standard_error": 0.22, "methods'_agreement_beyond_0.05_eV": {"on_each_member's_sign": {"agree": 4, "disagree": 0}, "on_each_pair's_order": {"agree": 6, "disagree": 0}}}, "activation_over_the_host's_own_atom_eV": {"count": 4, "mean": {"r²SCAN": -1.64, "PBEsol": -1.72, "RPBE": -1.65}, "r²SCAN's_range": [-3.32, -0.63], "r²SCAN's_standard_error": 0.59, "methods'_agreement_beyond_0.05_eV": {"on_each_member's_sign": {"agree": 4, "disagree": 0}, "on_each_pair's_order": {"agree": 6, "disagree": 0}}}}}, "hops": [{"hop": 1, "cell": 2, "between_sites_of": "Ti", "doubts": ["Some of these results are doubtful; see the notes after them."], "barrier_eV": {"r²SCAN": 0.56, "PBEsol": 0.42, "RPBE": 0.55}, "end_over_start_eV": {"r²SCAN": 0.43, "PBEsol": 0.33, "RPBE": 0.45}, "substitution_energy_eV": {"r²SCAN": 6.39, "PBEsol": 6.38, "RPBE": 6.53}, "binding_to_the_vacancy_eV": {"r²SCAN": -0.02, "PBEsol": 0.04, "RPBE": 0.04}, "activation_over_the_host's_own_atom_eV": {"r²SCAN": -1.12, "PBEsol": -1.33, "RPBE": -1.12}, "barrier_of_the_host's_own_atom_eV": {"r²SCAN": 1.7, "PBEsol": 1.71, "RPBE": 1.64}, "vacancy's_formation_energy_with_no_guest_eV": {"r²SCAN": 2.41, "PBEsol": 2.81, "RPBE": 2.27}, "log10_of_the_hop's_rate_per_s": {"100 °C": {"r²SCAN": 5.3, "PBEsol": 7.2, "RPBE": 5.4, "spread": 1.9}, "400 °C": {"r²SCAN": 9.0, "PBEsol": 10.0, "RPBE": 9.0, "spread": 1.0}}, "in_r²SCAN": {"with_no_vacancy": {"distance_from_the_site_Å": 0.6, "neighbours": {"B": {"count": 12, "shortest_Å": 2.46, "mean_Å": 2.75}, "Ti": {"count": 8, "shortest_Å": 2.69, "mean_Å": 3.16}}, "charge_e": 0.53, "volume_Å³": 12.8, "moment_μB": 0.0, "cell's_moment_μB": 0.4}, "at_the_start": {"neighbours": {"B": {"count": 12, "shortest_Å": 2.44, "mean_Å": 2.74}, "Ti": {"count": 7, "shortest_Å": 2.82, "mean_Å": 3.16}}, "charge_e": 0.56, "volume_Å³": 13.2, "moment_μB": 0.0, "atoms_near": "B -1.85 1.28 -0.94; B 2.45 -0.05 0.75; B 1.42 0.98 1.94; B -0.07 1.97 1.70; B 0.33 -2.35 1.08; B 1.97 -1.68 0.42; B -2.44 -0.55 -0.97; B -1.54 2.22 0.54; Ti 0.32 2.19 -1.74; B -0.60 -1.53 2.32; B 2.45 1.55 -0.22; Ti 0.73 -2.51 -1.40; Ti -1.96 -2.17 0.52; Ti -0.55 -0.28 -2.94; B 1.45 2.47 1.03; B -1.79 -1.91 -1.87; Ti -0.23 0.35 3.38; Ti 1.76 -1.29 2.65; Ti 3.11 -0.27 -1.61"}, "at_the_top": {"neighbours": {"B": {"count": 13, "shortest_Å": 2.39, "mean_Å": 2.79}, "Ti": {"count": 8, "shortest_Å": 2.46, "mean_Å": 3.37}}, "charge_e": 0.58, "volume_Å³": 13.1, "moment_μB": 0.0, "atoms_near": "B 0.45 -1.59 1.72; B -0.80 1.28 -1.86; B 0.87 2.11 0.87; Ti -1.07 -2.19 -0.34; B -1.55 -0.55 -1.87; B -0.67 2.40 -0.40; B 1.23 -2.30 0.26; B 2.29 1.06 1.02; B -1.39 -1.81 1.88; Ti 0.99 0.37 2.78; B -2.86 -0.79 -0.71; B -2.29 2.01 0.33; B 3.17 0.08 -0.18; B 2.76 -1.57 -0.49; B -2.82 -1.32 0.99; Ti 1.26 2.20 -2.34; B -0.92 -1.91 -2.73; Ti 2.73 -1.23 1.74; B -3.40 0.59 0.24; Ti -0.89 2.67 2.06; B 2.35 2.58 0.17"}, "moving_most_across_the_top": "the guest", "at_the_end": {"neighbours": {"B": {"count": 13, "shortest_Å": 2.37, "mean_Å": 2.7}, "Ti": {"count": 8, "shortest_Å": 2.5, "mean_Å": 3.43}}, "charge_e": 0.57, "volume_Å³": 12.7, "moment_μB": 0.0}, "jump_Å": 1.97, "neighbours_left_behind": 8, "other_atoms_that_moved_over_1_Å": [], "band": [[0.0, 0.0], [0.4, 0.13], [0.7, 0.34], [1.2, 0.47], [1.7, 0.39], [1.9, 0.34], [1.9, 0.4], [2.0, 0.38]], "band's_warnings": ["neb_end_point"], "moved_with_spin": false, "rise_in_the_cell's_pressure_from_start_to_top_GPa": -0.17, "estimated_change_at_a_relaxed_volume_eV": {"barrier": 0.0}}, "notes_on_the_results": {"doubts": ["At the start, a host atom lies over 1 Å from its place in the hop of the host's own atom."]}}, {"hop": 2, "cell": 2, "between_sites_of": "Ti", "barrier_eV": {"r²SCAN": 1.15, "PBEsol": 0.99, "RPBE": 1.0}, "end_over_start_eV": {"r²SCAN": -2.1, "PBEsol": -2.18, "RPBE": -1.92}, "substitution_energy_eV": {"r²SCAN": 4.96, "PBEsol": 5.0, "RPBE": 5.15}, "binding_to_the_vacancy_eV": {"r²SCAN": 0.29, "PBEsol": 0.26, "RPBE": 0.3}, "activation_over_the_host's_own_atom_eV": {"r²SCAN": -0.63, "PBEsol": -0.73, "RPBE": -0.79}, "barrier_of_the_host's_own_atom_eV": {"r²SCAN": 1.49, "PBEsol": 1.47, "RPBE": 1.5}, "vacancy's_formation_energy_with_no_guest_eV": {"r²SCAN": 3.32, "PBEsol": 3.61, "RPBE": 3.05}, "log10_of_the_hop's_rate_per_s": {"100 °C": {"r²SCAN": -2.7, "PBEsol": -0.5, "RPBE": -0.6, "spread": 2.2}, "400 °C": {"r²SCAN": 4.5, "PBEsol": 5.7, "RPBE": 5.7, "spread": 1.2}}, "in_r²SCAN": {"with_no_vacancy": {"distance_from_the_site_Å": 0.4, "neighbours": {"B": {"count": 12, "shortest_Å": 2.58, "mean_Å": 2.82}, "Ti": {"count": 8, "shortest_Å": 2.72, "mean_Å": 3.22}}, "charge_e": 0.57, "volume_Å³": 13.5, "moment_μB": 0.0}, "at_the_start": {"neighbours": {"B": {"count": 13, "shortest_Å": 2.6, "mean_Å": 2.93}, "Ti": {"count": 7, "shortest_Å": 2.71, "mean_Å": 3.23}}, "charge_e": 0.59, "volume_Å³": 14.1, "moment_μB": 0.0, "atoms_near": "B 1.79 -0.21 1.87; B 2.52 0.79 -0.41; B -2.43 -0.56 0.96; B 1.25 -1.12 -2.08; B -0.68 2.61 0.30; Ti -1.29 -2.07 -1.20; B 0.40 2.59 -1.08; Ti -0.61 -1.84 2.12; B -2.18 1.85 0.71; Ti 1.65 2.14 1.19; B -2.90 0.56 -0.31; B 0.75 0.87 2.82; Ti -0.65 -0.05 -3.03; B 1.06 -2.64 -1.46; B 2.04 2.21 -1.15; B -2.58 -0.08 -1.94; B -2.22 0.54 2.34; Ti -1.86 2.19 -1.61; B 1.64 -1.78 2.45; B -0.79 0.14 3.43; B 3.33 0.45 1.10"}, "at_the_top": {"neighbours": {"B": {"count": 10, "shortest_Å": 2.36, "mean_Å": 2.79}, "Ti": {"count": 6, "shortest_Å": 2.73, "mean_Å": 3.26}}, "charge_e": 0.61, "volume_Å³": 14.7, "moment_μB": 0.0, "atoms_near": "B 0.70 0.86 2.08; B 0.29 -0.15 -2.39; B 1.60 1.84 -0.51; B 0.03 -1.69 -1.84; Ti -1.47 -0.76 2.17; B 0.71 -0.78 2.55; B 2.11 1.60 1.14; Ti -2.49 -0.93 -1.28; B -2.83 0.44 0.80; B 0.16 -2.33 2.03; B -2.79 1.27 -0.67; B 3.00 1.06 -0.93; Ti -1.10 -3.14 0.25; Ti 0.50 3.14 1.05; B -0.43 1.93 2.75; B -0.79 -1.11 -3.23; B 0.96 -3.01 -1.51; B 0.97 3.19 -1.26; Ti -1.70 1.06 -2.98; Ti 1.72 1.57 -2.74"}, "moving_most_across_the_top": "the guest", "at_the_end": {"neighbours": {"B": {"count": 14, "shortest_Å": 2.6, "mean_Å": 2.86}, "Ti": {"count": 8, "shortest_Å": 3.27, "mean_Å": 3.65}}, "charge_e": 0.69, "volume_Å³": 14.7, "moment_μB": 0.0}, "jump_Å": 3.78, "neighbours_left_behind": 14, "other_atoms_that_moved_over_1_Å": ["B 1.2"], "band": [[0.0, 0.0], [0.2, 0.18], [0.4, 0.48], [0.7, 0.93], [1.1, 1.15], [1.5, 1.24], [2.0, 1.02], [2.6, -0.08], [3.1, -1.2], [3.5, -1.86], [3.8, -2.05]], "other_bands'_tops_eV": ["1.24"], "moved_with_spin": false, "rise_in_the_cell's_pressure_from_start_to_top_GPa": 0.16, "estimated_change_at_a_relaxed_volume_eV": {"barrier": -0.01}}}, {"hop": 3, "cell": 3, "between_sites_of": "Ti", "barrier_eV": {"r²SCAN": 0.96, "PBEsol": 0.78, "RPBE": 0.87}, "end_over_start_eV": {"r²SCAN": -0.06, "PBEsol": -0.21, "RPBE": -0.07}, "substitution_energy_eV": {"r²SCAN": 6.29, "PBEsol": 6.58, "RPBE": 6.41}, "binding_to_the_vacancy_eV": {"r²SCAN": 0.96, "PBEsol": 1.04, "RPBE": 0.93}, "activation_over_the_host's_own_atom_eV": {"r²SCAN": -1.51, "PBEsol": -1.78, "RPBE": -1.52}, "barrier_of_the_host's_own_atom_eV": {"r²SCAN": 1.51, "PBEsol": 1.51, "RPBE": 1.46}, "vacancy's_formation_energy_with_no_guest_eV": {"r²SCAN": 3.97, "PBEsol": 4.35, "RPBE": 3.72}, "log10_of_the_hop's_rate_per_s": {"100 °C": {"r²SCAN": 0.0, "PBEsol": 2.4, "RPBE": 1.2, "spread": 2.4}, "400 °C": {"r²SCAN": 6.0, "PBEsol": 7.3, "RPBE": 6.7, "spread": 1.3}}, "in_r²SCAN": {"with_no_vacancy": {"distance_from_the_site_Å": 0.6, "neighbours": {"B": {"count": 12, "shortest_Å": 2.44, "mean_Å": 2.76}, "Ti": {"count": 9, "shortest_Å": 2.86, "mean_Å": 3.36}}, "charge_e": 0.57, "volume_Å³": 13.0, "moment_μB": 0.0}, "at_the_start": {"neighbours": {"B": {"count": 13, "shortest_Å": 2.38, "mean_Å": 2.74}, "Ti": {"count": 8, "shortest_Å": 3.18, "mean_Å": 3.51}}, "charge_e": 0.61, "volume_Å³": 13.4, "moment_μB": 0.0, "atoms_near": "B 1.84 0.06 1.52; B -1.22 1.66 -1.21; B 1.24 0.36 -2.16; B -2.22 0.29 -1.16; B 1.20 -1.49 1.84; B -2.25 -1.33 -0.72; B -0.66 1.43 2.26; B -0.02 1.35 -2.41; B -1.20 -0.16 2.51; B 1.10 1.68 2.02; B 1.52 -1.36 -2.11; B -0.99 2.96 -0.10; Ti 1.63 -2.73 -0.03; Ti 3.08 0.07 -0.85; Ti -3.04 0.16 1.14; Ti -1.46 -2.46 1.56; B -1.80 2.44 1.31; B -2.00 -1.17 -2.43; B 2.73 1.49 1.54; Ti -0.20 -2.83 -2.20; Ti 0.82 -0.10 3.49"}, "at_the_top": {"neighbours": {"B": {"count": 14, "shortest_Å": 2.27, "mean_Å": 2.74}, "Ti": {"count": 8, "shortest_Å": 3.04, "mean_Å": 3.56}}, "charge_e": 0.6, "volume_Å³": 13.3, "moment_μB": 0.0, "atoms_near": "B 1.84 -0.80 1.05; B -1.82 0.98 -1.33; B 1.02 -0.19 -2.28; B -0.75 1.02 2.21; B -1.64 -0.60 -1.91; B -0.43 0.66 -2.47; B 0.91 1.43 1.99; B -1.65 2.14 -0.14; B -1.28 -0.63 2.33; B 0.98 -2.06 1.72; B 2.42 0.66 1.59; Ti -2.92 -0.01 0.86; B -2.18 -1.91 -1.01; Ti 2.98 -0.44 -0.99; B 1.40 -1.89 -2.26; B -1.99 2.10 1.52; Ti 0.77 -0.49 3.26; Ti 1.59 -3.03 -0.16; B 1.71 2.78 1.22; Ti -1.63 -2.91 1.31"}, "moving_most_across_the_top": "the guest", "at_the_end": {"neighbours": {"B": {"count": 14, "shortest_Å": 2.53, "mean_Å": 2.78}, "Ti": {"count": 7, "shortest_Å": 2.7, "mean_Å": 3.4}}, "charge_e": 0.6, "volume_Å³": 13.5, "moment_μB": 0.0}, "jump_Å": 2.09, "neighbours_left_behind": 11, "other_atoms_that_moved_over_1_Å": ["B 1.4", "B 1.0"], "band": [[0.0, 0.0], [0.2, 0.21], [0.4, 0.73], [0.5], [1.2, 0.67], [2.1, 0.14], [2.0, -0.08], [2.1, -0.14]], "moved_with_spin": false, "rise_in_the_cell's_pressure_from_start_to_top_GPa": -0.19, "estimated_change_at_a_relaxed_volume_eV": {"barrier": 0.02}}, "notes_on_the_results": {"doubts": ["At the end, a host atom lies over 1 Å from its place in the hop of the host's own atom."]}}, {"hop": 4, "cell": 3, "between_sites_of": "Ti", "barrier_eV": {"r²SCAN": 0.17, "PBEsol": 0.35, "RPBE": 0.15}, "end_over_start_eV": {"r²SCAN": 0.04, "PBEsol": 0.28, "RPBE": 0.07}, "substitution_energy_eV": {"r²SCAN": 7.69, "PBEsol": 7.6, "RPBE": 7.71}, "binding_to_the_vacancy_eV": {"r²SCAN": 1.33, "PBEsol": 1.16, "RPBE": 1.24}, "activation_over_the_host's_own_atom_eV": {"r²SCAN": -3.32, "PBEsol": -3.06, "RPBE": -3.17}, "barrier_of_the_host's_own_atom_eV": {"r²SCAN": 2.16, "PBEsol": 2.25, "RPBE": 2.08}, "vacancy's_formation_energy_with_no_guest_eV": {"r²SCAN": 3.67, "PBEsol": 3.9, "RPBE": 3.43}, "log10_of_the_hop's_rate_per_s": {"100 °C": {"r²SCAN": 10.6, "PBEsol": 8.1, "RPBE": 10.8, "spread": 2.7}, "400 °C": {"r²SCAN": 11.9, "PBEsol": 10.5, "RPBE": 12.0, "spread": 1.5}}, "in_r²SCAN": {"with_no_vacancy": {"distance_from_the_site_Å": 0.3, "neighbours": {"B": {"count": 9, "shortest_Å": 2.41, "mean_Å": 2.59}, "Ti": {"count": 10, "shortest_Å": 2.57, "mean_Å": 3.26}}, "charge_e": null, "moment_μB": 0.0}, "at_the_start": {"neighbours": {"B": {"count": 11, "shortest_Å": 2.4, "mean_Å": 2.72}, "Ti": {"count": 8, "shortest_Å": 2.52, "mean_Å": 3.31}}, "charge_e": 0.57, "volume_Å³": 13.3, "moment_μB": 0.0, "atoms_near": "B 2.11 1.11 -0.27; B -0.68 -1.59 1.75; Ti 1.79 -0.17 1.77; B -2.14 1.25 -0.77; B -2.16 1.05 1.05; B -1.81 0.07 -2.00; B -1.10 -2.44 0.35; B -0.26 -0.46 -2.66; B 0.76 -1.76 -2.13; B 0.35 -2.77 -0.76; B -1.59 2.44 0.46; B 1.37 2.68 -0.22; Ti -0.13 2.00 -2.27; Ti 1.96 0.18 -2.57; Ti -3.14 -0.99 0.38; Ti -1.54 -2.32 -1.94; B -0.04 3.50 -0.44; Ti -1.46 -0.10 3.23"}, "at_the_top": {"neighbours": {"B": {"count": 11, "shortest_Å": 2.33, "mean_Å": 2.84}, "Ti": {"count": 9, "shortest_Å": 2.54, "mean_Å": 3.52}}, "charge_e": null, "moment_μB": 0.0, "atoms_near": "B -2.27 0.35 0.37; B 2.14 0.22 -1.07; Ti 1.93 -1.26 1.08; B 1.56 1.88 -0.97; B -0.47 -2.40 1.12; B -2.30 0.14 -1.41; B -1.96 1.96 0.30; B 1.20 0.09 2.71; B 0.22 2.79 -1.20; Ti 0.14 1.15 -2.89; B -1.65 -0.85 -2.56; Ti -1.24 -0.97 2.80; B -0.81 3.12 0.13; B 1.75 1.65 2.29; B -0.91 -3.18 -0.30; B -0.11 -1.31 -3.23; Ti -2.96 -1.83 -0.27"}, "moving_most_across_the_top": "the guest", "at_the_end": {"neighbours": {"B": {"count": 11, "shortest_Å": 2.38, "mean_Å": 2.75}, "Ti": {"count": 9, "shortest_Å": 2.58, "mean_Å": 3.48}}, "charge_e": 0.59, "volume_Å³": 13.6, "moment_μB": 0.0}, "jump_Å": 2.02, "neighbours_left_behind": 9, "other_atoms_that_moved_over_1_Å": [], "band": [[0.0, 0.0], [0.1, 0.06], [0.5, 0.16], [1.1, 0.24], [1.5, 0.19], [1.9, 0.11], [2.0, 0.09]], "moved_with_spin": false, "rise_in_the_cell's_pressure_from_start_to_top_GPa": 1.0, "estimated_change_at_a_relaxed_volume_eV": {"barrier": -0.06}}}], "run_times": ["r²SCAN relaxations and elastic bands in our DFT code, for a hop into a vacancy, 4 runs (119 atoms): 24 to 36 s each on one H200.", "searches for lower electronic states, and single points in r²SCAN, PBEsol and RPBE, in our DFT code, 6 runs (119 to 120 atoms): 23 to 74 s each on one H200.", "a search for paths on the learned potential PET-MAD-S 1.6, 4 runs (119 atoms): 420 to 702 s each on 4 vCPUs (AMD EPYC).", "r²SCAN relaxations and elastic bands in our DFT code, for a hop into a vacancy, 4 runs (119 atoms): 22 to 63 s each on one H100.", "searches for lower electronic states, and single points in r²SCAN, PBEsol and RPBE, in our DFT code, 9 runs (119 to 120 atoms): 21 to 62 s each on one H100.", "r²SCAN relaxations in our DFT code, of a guest on the host's site, 4 runs (120 atoms): 83 to 122 s each on 8 vCPUs (AMD EPYC 9755).", "r²SCAN relaxation of an element's crystal in our DFT code, 2 runs (1 to 2 atoms): 8 to 12 s each on 8 vCPUs (AMD EPYC).", "PBEsol relaxation of an element's crystal in our DFT code, 2 runs (1 to 2 atoms): 7 to 8 s each on 8 vCPUs (AMD EPYC).", "RPBE relaxation of an element's crystal in our DFT code, 2 runs (1 to 2 atoms): 8 s each on 8 vCPUs (AMD EPYC)."]}